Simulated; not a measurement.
{"material": "A free film of tetragonal (P4₂/nmc) HfO2 with (101) faces, 6 layers of cations thick, at its crystal's own lattice, with 2 × (H2O taken up) on each face of the cell, doped with 1 × (1 Al for Hf and 1 interstitial H) in the cell", "series": ["A free film of tetragonal (P4₂/nmc) HfO2 with (101) faces, 6 layers of cations thick, at its crystal's own lattice, with both faces ended alike, doped with 1 × (1 Al for Hf and 1 interstitial H) in the cell. What changes is the ending.", "A free film of HfO2, 6 layers of cations thick, with 4 in each, at its crystal's own lattice, with 2 × (H2O taken up) on each face of the cell, doped with 1 × (1 Al for Hf and 1 interstitial H) in the cell. What changes is the phase and its face.", "A free film of tetragonal (P4₂/nmc) HfO2 with (101) faces, 6 layers of cations thick, at its crystal's own lattice, with 2 × (H2O taken up) on each face of the cell, doped with 1 × (a dopant's neutral group) in the cell. What changes is the dopant.", "A free film of a compound in the phase tetragonal (P4₂/nmc) with (101) faces, 6 layers of cations thick, at its crystal's own lattice, with 2 × (H2O taken up) on each face of the cell, doped with 1 × (1 Al for the host's cation and 1 interstitial H) in the cell. What changes is the compound."], "method": "Plane-wave PAW DFT in VASP 6.6.1, with static nuclei and a 600 eV cutoff, on a neutral periodic film of Hf23AlO52H9 with 14 Å of vacuum and a dipole correction. It was cut from the crystal's r²SCAN+rVV10 structure (indexed on a cell of 3.565, 3.565 and 5.157 Å at 90.0°, 90.0° and 90.0°), with a face of 7.131 × 7.212 Å at 60.4°. Energies are on a 1×2 k-mesh that is shifted off Γ. Levels are on a 2×2 one with Γ, which can miss a band's edge, and so are HSE06's energies, as differences from r²SCAN+rVV10's. One-shot HSE06 is HSE06's energy and levels on r²SCAN+rVV10's orbitals, without self-consistency. There is no vibrational energy, substrate or electrode. The cell has 24 cation sites, 4 in each layer, so the dopants aren't dilute. At each depth the learned potential PET-MAD, with an electrostatic term of ours, searched their sites and surroundings, from the undoped film's r²SCAN+rVV10 structure. The dopants stay in the named layers of cations, or for an anion beside them, and anything that only balances their charge may lie about a layer further. The middle is only 2 layers under a face's, so it isn't the bulk. It is both central layers, which dopants may share, so the sign of the vacuum's step there can depend on which the search took. The faces' water and hydroxyls start as in the undoped film. Their protons may move, and their O may be replaced or taken, but they weren't otherwise searched again. A vacancy is the undoped film's site that ends empty, so one at an adsorbed water's or hydroxyl's place means that this has filled the vacancy in the lattice. r²SCAN+rVV10 relaxed the lowest few, with every atom free and steps from PET-MAD, and the other functionals' values are single points on the lowest that keeps the phase, or failing that the lowest. For the solution energy the undoped film takes up 1 cation of corundum and 0.5 H2O and gives off 1 cation of monoclinic HfO2, with molecules as free ones at 0 K. By our own mark, a doped film keeps its phase if the bonds of the half of its cations that lie furthest from the dopants are, as vectors, within 0.16 Å of the undoped film's on average.", "known_errors": ["r²SCAN+rVV10's segregation energies, against 4 estimated from annealed surfaces (Y in ZrO2 and Al2O3, Ca in MgO and Mg in Al2O3): 143% off on average (our mark is 50%), and 3 are too large in size; 4 of 4 have the right sign. This missed our marks. Their trends across dopants, and the solution energies, are unchecked.", "The crystals' ionisation energies in HSE06, one-shot or self-consistent, against 9 from photoemission on oxides and GaN: 7% off on average (our mark is 10%), and 3 are too large in size; the changes between them are 71% off (mark 50%), and 24 of 27 go the right way. This missed our marks.", "A search with twice the effort, from another seed, found a lower form, by over 0.05 eV a cell, in 3 of 35 of the dopants' depths that keep their phase. The largest gain was 1.05 eV a cell, or 70% of their mean solution energy.", "With hydrogen on the faces, the levels depend on which of several nearly tied arrangements is lowest. In 33 of our first 94 watered films with several forms, those within 0.1 eV of each other differed by over 0.5 eV in the vacuum's step, and by up to 1.9 eV, or 30% of an ionisation energy.", "In PBEsol, Quantum ESPRESSO's energies for each area differ from VASP's by 1.1% on average, in 82 of our bare films.", "On average over the 348 of our bare HfO2 films that had both, one-shot HSE06 differs from self-consistent HSE06 by 0.3% in the energy for each area, +0.05 eV (+0.6%) in the ionisation energy and +0.13 eV (+2.5%) in the gap.", "Another code, our DFT code, with its own PAW files, puts the polar, antipolar and tetragonal crystals' r²SCAN+rVV10 energies over the monoclinic's within 2.1 meV per cation of VASP's, and within 3.5%.", "A dopant's own empty level may be further off. One-shot gaps are wider than self-consistent ones by 10% in TiO2, 32% in CeO2, and within 5% of them in our other compounds that had both.", "A doped film often has several nearly tied forms, and which is lowest can change the vacuum's step by 1 eV, or as much as its whole size."], "doubts": ["Some of these results are doubtful; see the notes after them."], "thickness_at_the_crystal's_density_nm": 1.76, "segregation_energy_eV_per_Al": {"about": "The film's energy with the dopants there, over that with them in its middle.", "in the top layer": {"r²SCAN+rVV10": -1.406, "r²SCAN": -1.414, "PBEsol": -1.196, "LDA": -1.196, "one-shot HSE06": -1.484, "methods_agree_on_the_sign": "yes"}, "in the second layer": {"r²SCAN+rVV10": -0.396, "r²SCAN": -0.408, "PBEsol": -0.285, "LDA": -0.229, "one-shot HSE06": -0.391, "methods_agree_on_the_sign": "yes"}}, "about_the_edges": "Against the vacuum beside each face. The film's own edges are its last filled and first empty levels, wherever in the film they lie.", "the_undoped_film's_own_edges_eV": {"r²SCAN+rVV10": {"top": {"ionisation_energy": 6.85, "electron_affinity": 2.13}, "bottom": {"ionisation_energy": 6.93, "electron_affinity": 2.21}, "gap": 4.72}, "one-shot HSE06": {"top": {"ionisation_energy": 7.64, "electron_affinity": 1.65}, "bottom": {"ionisation_energy": 7.72, "electron_affinity": 1.73}, "gap": 5.99}}, "about_the_sites": "Coordinations are Hoppe's effective ones, with their weighted bond lengths, and charges are Bader's.", "with_the_dopants": {"in the top layer": {"search": "PET-MAD relaxed 1065 starts, of which 335 left the phase, and r²SCAN+rVV10 relaxed 7. Of PET-MAD's starts, 5 came from the forms that like dopants or hosts take. The others ended -0.29 (out of the phase), -0.29 (out of the phase), -0.23 (out of the phase), -0.23 (out of the phase), -0.05 (out of the phase) and -0.01 (out of the phase) eV from this one.", "r²SCAN+rVV10_change_in_the_bonds_far_from_them_A": 0.15, "that_change_in_each_layer_from_the_top_A": [0.38, 0.2, 0.24, 0.21, 0.14, 0.07], "solution_energy_eV_per_Al": {"r²SCAN+rVV10": -0.562, "r²SCAN": -0.63, "PBEsol": -0.371, "LDA": -0.306, "one-shot HSE06": -0.628, "methods_agree_on_the_sign": "yes"}, "change_from_the_undoped_film_in_the_top's_vacuum_over_the_bottom's_eV": {"r²SCAN+rVV10": -0.26, "r²SCAN": -0.26, "PBEsol": -0.28, "LDA": -0.3}, "the_film's_own_edges_eV": {"r²SCAN+rVV10": {"top": {"ionisation_energy": 6.54, "electron_affinity": 1.63}, "bottom": {"ionisation_energy": 6.88, "electron_affinity": 1.97}, "gap": 4.91}, "one-shot HSE06": {"top": {"ionisation_energy": 7.31, "electron_affinity": 1.14}, "bottom": {"ionisation_energy": 7.65, "electron_affinity": 1.49}, "gap": 6.17}}, "r²SCAN+rVV10_sites": [{"what": "Al", "depth_under_the_top_layer_A": 0.01, "coordination": 4.9, "bond_A": 1.861, "bader_charge_e": 2.51}, {"what": "H", "depth_under_the_top_layer_A": -1.3, "distances_to_those_before_A": [2.41]}]}, "in the second layer": {"search": "PET-MAD relaxed 1133 starts, of which 262 left the phase, and r²SCAN+rVV10 relaxed 8. Of PET-MAD's starts, 6 came from the forms that like dopants or hosts take. The others ended -0.26 (out of the phase), -0.22 (out of the phase), -0.21 (out of the phase), +0.00, +0.03, +0.03 (out of the phase) and +0.05 eV from this one.", "r²SCAN+rVV10_change_in_the_bonds_far_from_them_A": 0.11, "that_change_in_each_layer_from_the_top_A": [0.62, 0.53, 0.37, 0.22, 0.07, 0.02], "solution_energy_eV_per_Al": {"r²SCAN+rVV10": 0.447, "r²SCAN": 0.375, "PBEsol": 0.54, "LDA": 0.661, "one-shot HSE06": 0.465, "methods_agree_on_the_sign": "yes"}, "change_from_the_undoped_film_in_the_top's_vacuum_over_the_bottom's_eV": {"r²SCAN+rVV10": 0.15, "r²SCAN": 0.16, "PBEsol": 0.15, "LDA": 0.15}, "the_film's_own_edges_eV": {"r²SCAN+rVV10": {"top": {"ionisation_energy": 6.99, "electron_affinity": 2.27}, "bottom": {"ionisation_energy": 6.91, "electron_affinity": 2.2}, "gap": 4.72}, "one-shot HSE06": {"top": {"ionisation_energy": 7.78, "electron_affinity": 1.76}, "bottom": {"ionisation_energy": 7.71, "electron_affinity": 1.68}, "gap": 6.02}}, "r²SCAN+rVV10_sites": [{"what": "Al", "depth_under_the_top_layer_A": 3.36, "coordination": 5.8, "bond_A": 1.929, "bader_charge_e": 2.52}, {"what": "H", "depth_under_the_top_layer_A": 1.85, "distances_to_those_before_A": [2.28]}]}, "in the middle": {"search": "PET-MAD relaxed 657 starts, of which 206 left the phase, and r²SCAN+rVV10 relaxed 4. Of PET-MAD's starts, 7 came from the forms that like dopants or hosts take. The others ended -0.11 (out of the phase), +0.07 and +0.10 eV from this one.", "r²SCAN+rVV10_change_in_the_bonds_far_from_them_A": 0.1, "that_change_in_each_layer_from_the_top_A": [0.07, 0.14, 0.27, 0.44, 0.22, 0.09], "solution_energy_eV_per_Al": {"r²SCAN+rVV10": 0.844, "r²SCAN": 0.783, "PBEsol": 0.825, "LDA": 0.89, "one-shot HSE06": 0.856, "methods_agree_on_the_sign": "yes"}, "change_from_the_undoped_film_in_the_top's_vacuum_over_the_bottom's_eV": {"r²SCAN+rVV10": -0.2, "r²SCAN": -0.2, "PBEsol": -0.18, "LDA": -0.17}, "the_film's_own_edges_eV": {"r²SCAN+rVV10": {"top": {"ionisation_energy": 6.55, "electron_affinity": 1.98}, "bottom": {"ionisation_energy": 6.83, "electron_affinity": 2.26}, "gap": 4.57}, "one-shot HSE06": {"top": {"ionisation_energy": 7.35, "electron_affinity": 1.47}, "bottom": {"ionisation_energy": 7.64, "electron_affinity": 1.75}, "gap": 5.88}}, "r²SCAN+rVV10_sites": [{"what": "Al", "depth_under_the_top_layer_A": 8.62, "coordination": 5.8, "bond_A": 1.929, "bader_charge_e": 2.52}, {"what": "H", "depth_under_the_top_layer_A": 9.73, "distances_to_those_before_A": [2.19]}]}}, "r²SCAN+rVV10_structure_with_the_dopants_in_the_top_layer": {"cell_A": [[7.131, 0.0, 0.0], [3.565, 6.269, 0.0], [0.0, 0.0, 34.6]], "fractional_positions": {"H": "0.9089 0.1164 0.7975; 0.5225 0.1162 0.7824; 0.1030 0.3461 0.7636; 0.0700 0.8076 0.7553; 0.4741 0.3869 0.7486; 0.9992 0.5175 0.2358; 0.9753 0.0173 0.2313; 0.6663 0.0921 0.2095; 0.0986 0.2366 0.2025", "O": "0.8873 0.0617 0.7736; 0.4088 0.1874 0.7637; 0.9678 0.4047 0.7493; 0.1403 0.6976 0.7352; 0.5497 0.4251 0.7293; 0.5948 0.7655 0.7188; 0.2054 0.0049 0.7094; 0.7706 0.9913 0.6961; 0.2323 0.3867 0.6852; 0.8294 0.4108 0.6805; 0.3476 0.6818 0.6592; 0.4754 0.0251 0.6462; 0.9165 0.6579 0.6449; 0.9770 0.0780 0.6351; 0.5897 0.3098 0.6191; 0.1370 0.2915 0.6042; 0.6020 0.6942 0.5961; 0.1425 0.7293 0.5950; 0.7142 0.9776 0.5688; 0.8347 0.3388 0.5582; 0.2726 0.9507 0.5581; 0.3304 0.3890 0.5510; 0.9481 0.6118 0.5265; 0.4814 0.5952 0.5178; 0.9540 0.0097 0.5102; 0.4824 0.0454 0.5093; 0.0894 0.2731 0.4805; 0.6215 0.2630 0.4734; 0.1747 0.6744 0.4697; 0.6647 0.7040 0.4674; 0.2906 0.9283 0.4353; 0.8088 0.9135 0.4332; 0.8304 0.3571 0.4255; 0.3156 0.3472 0.4250; 0.4806 0.5891 0.3919; 0.9588 0.5786 0.3908; 0.9855 0.0302 0.3833; 0.5048 0.0074 0.3827; 0.1374 0.2302 0.3488; 0.6133 0.2632 0.3466; 0.1677 0.6758 0.3453; 0.6989 0.6742 0.3372; 0.3053 0.8794 0.3089; 0.8497 0.9351 0.3068; 0.2886 0.3718 0.2959; 0.8481 0.3315 0.2929; 0.5096 0.0024 0.2656; 0.4712 0.5551 0.2637; 0.9244 0.6494 0.2536; 0.1142 0.9450 0.2460; 0.1320 0.2967 0.2244; 0.7241 0.1652 0.2243", "Hf": "0.8837 0.1853 0.7204; 0.4393 0.0915 0.7078; 0.9152 0.6292 0.7052; 0.2725 0.4613 0.6303; 0.7739 0.9661 0.6256; 0.8195 0.4123 0.6224; 0.2903 0.9199 0.6189; 0.6293 0.7595 0.5392; 0.1406 0.2616 0.5390; 0.1654 0.7243 0.5361; 0.6444 0.2371 0.5331; 0.9737 0.0647 0.4527; 0.4874 0.5661 0.4511; 0.4949 0.0492 0.4502; 0.9828 0.5548 0.4497; 0.3022 0.8868 0.3680; 0.3053 0.3733 0.3664; 0.8131 0.3800 0.3656; 0.8210 0.8784 0.3641; 0.1523 0.7048 0.2846; 0.6431 0.6914 0.2807; 0.6193 0.2229 0.2797; 0.1741 0.1655 0.2785", "Al": "0.3775 0.7009 0.7106"}}, "notes_on_the_results": {"doubts": ["The film with the dopants in the top layer is only metastable. Another, in which the bonds far from them change by 0.35 Å, lies 0.29 eV a cell lower in r²SCAN+rVV10. No barrier towards the lower film was calculated, so this one may only rest on a shoulder on the way there.", "The film with the dopants in the second layer is only metastable. Another, in which the bonds far from them change by 0.21 Å, lies 0.26 eV a cell lower in r²SCAN+rVV10. No barrier towards the lower film was calculated, so this one may only rest on a shoulder on the way there.", "PET-MAD hasn't shown that the film with the dopants in the second layer returns to its phase with the host's own atoms put back, so its values may include a lasting rearrangement of the host.", "The film with the dopants in the middle is only metastable. Another, in which the bonds far from them change by 0.33 Å, lies 0.11 eV a cell lower in r²SCAN+rVV10. No barrier towards the lower film was calculated, so this one may only rest on a shoulder on the way there.", "The undoped film may have such a lower form too, whether or not its own record has found one, so this doesn't show that the dopants cause it."]}, "run_times": ["a crystal's r²SCAN+rVV10 relaxation in VASP, with steps from PET-MAD, 7 runs (10 to 12 atoms): 264 to 519 s each on 8 vCPUs (AMD EPYC).", "a search of the faces with the learned potential PET-MAD, 4 runs (72 to 84 atoms): 217 to 603 s each on 16 vCPUs (AMD EPYC).", "a film's r²SCAN+rVV10 relaxation in VASP, with steps from PET-MAD, 33 runs (72 to 85 atoms): 669 to 2,616 s each on 16 vCPUs (AMD EPYC, Intel Xeon).", "a crystal's r²SCAN+rVV10 relaxation in VASP, with steps from PET-MAD, 3 runs (12 to 24 atoms): 415 to 482 s each on 16 vCPUs (AMD EPYC).", "a search of the dopants' sites with the learned potential PET-MAD, 16 runs (85 atoms): 298 to 1,304 s each on 32 vCPUs (AMD EPYC, Intel Xeon).", "a search of the dopants' sites with the learned potential PET-MAD, 8 runs (85 atoms): 64 to 234 s each on 8 vCPUs (AMD EPYC, Intel Xeon).", "a film's single points in VASP, in r²SCAN+rVV10, r²SCAN, PBEsol and the LDA, with Bader's charges by critic2, 4 runs (84 to 85 atoms): 1,386 to 2,300 s each on 16 vCPUs (AMD EPYC).", "a film's one-shot HSE06 single point in VASP, after one in r²SCAN+rVV10, 4 runs (84 to 85 atoms): 1,480 to 2,231 s each on 32 vCPUs (AMD EPYC, Intel Xeon).", "a crystal's single points in VASP, in r²SCAN+rVV10, r²SCAN, PBEsol and the LDA, with Bader's charges by critic2, 2 runs (10 to 12 atoms): 244 to 283 s each on 8 vCPUs (AMD EPYC).", "a crystal's one-shot HSE06 single point in VASP, after one in r²SCAN+rVV10, 3 runs (10 to 12 atoms): 135 to 234 s each on 8 vCPUs (AMD EPYC).", "a crystal's single points in VASP, in r²SCAN+rVV10, r²SCAN, PBEsol and the LDA, with Bader's charges by critic2 (12 atoms): 176 s on 16 vCPUs (AMD EPYC).", "a molecule's r²SCAN+rVV10 relaxation in VASP, and its single points in the other functionals (3 atoms): 457 s on 16 vCPUs (AMD EPYC)."]}